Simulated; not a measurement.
{"formula": "BaMgF4", "space_group": "Cmc2_1", "property": "the elastic constants, and the bulk, shear and Young's moduli", "method": {"name": "small strains, starting from the crystal as relaxed in BLYP", "program": "our DFT code", "run_in": "BLYP", "as_run": ["Our DFT code strained the relaxed crystal, in BLYP."], "by_quantity": ["bulk modulus: BLYP, Hill's mean"], "in_general": "The cell is strained slightly along each independent direction, its atoms are relaxed, and the elastic constants are read from the stresses, in the ground state's own method and magnetic order. The moduli are Hill's means for a dense polycrystal at 0 K. They say how a perfect crystal gives at first, and nothing of when it yields or breaks. Our DFT code, VASP or ABINIT gives the forces and stresses, and our own scripts fit the constants to them. Outside our DFT code they also relax the atoms, and they correct VASP's stress for its cutoff."}, "notes": ["Our DFT code strained the relaxed crystal, in BLYP."], "structure": {"cell": {"a": 4.172, "b": 15.07, "c": 5.971}, "sites": [["Ba", "4a", 0, 0.1519, 0], ["Mg", "4a", 0, 0.4173, 0.0432], ["F", "4a", 0, 0.0789, 0.5594], ["F", "4a", 0, 0.305, 0.2296], ["F", "4a", 0, 0.3405, 0.7745], ["F", "4a", 0, 0.4722, 0.3617]], "relaxed_in": "BLYP", "starting_structure": "a measured one from the Crystallography Open Database"}, "values": {"bulk_modulus_in_GPa": 56, "shear_modulus_in_GPa": 27, "Young's_modulus_in_GPa": 70}, "notes_on_the_results": {"notes": ["Elastic constants in GPa (atoms relaxed under strains of about 1%, x along a and y in the plane of a and b): C₁₁ = 118, C₁₂ = 32.4, C₁₃ = 60.1, C₂₂ = 70.5, C₂₃ = 30.3, C₃₃ = 90.5, C₄₄ = 18.2, C₅₅ = 48.4, C₆₆ = 27.3.", "A polycrystal, by Hill's mean: bulk modulus 55.6 GPa, shear modulus 27.4 GPa, Young's modulus 70.5 GPa, Poisson's ratio 0.29."]}, "run_times": {"this_calculation": ["Our DFT code, BLYP relaxation in a fixed cell for the elastic constants, 6 runs (12 atoms, 135 k-points): from 12 s (6 steps) to 61 s (7 steps) on 16 vCPUs, summing to 2.2 min.", "Our DFT code, BLYP relaxation in a fixed cell for the elastic constants (12 atoms, 135 k-points, 1 step): 6 s on 4 vCPUs (AMD EPYC).", "Together these used 36 vCPU-minutes."]}}